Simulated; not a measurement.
{"step": "CCHCHCHCHC* + O* → CCHCHCCHC* + OH*", "face": "Ru(0001)", "about": "Part of a network of reactions for the thermal atomic layer deposition of Ru on itself. The slab was cut from the crystal at rev-vdW-DF2's lattice (a = 2.711, c = 4.276 Å), and is 6.4 Å thick, with its lowest 50% of atoms held. In rev-vdW-DF2's tests of this slab with Cl, CO and an adatom, a finer k-mesh than the energies' moved an energy of adsorption by up to 0.01 eV (0.5%), a wider cell (where the site was the same) by 0.01 eV (0.6%), and more held layers by 0.07 eV (3.3%), where the percentages are of those energies' mean size.", "method": "Plane-wave PAW DFT in our DFT code. rev-vdW-DF2 made the structures and vibrations, from starts that learned potentials proposed, and r²SCAN+rVV10, optB88-vdW and RPBE are single points on those structures. optB88-vdW is close kin to rev-vdW-DF2, so their agreement shows little, and RPBE has no dispersion, so it binds large fragments too weakly. A star marks what is adsorbed. Each fragment is alone in its cell on a clean face, where a film that grows is crowded and rough. Energies are electronic, with no zero-point energy unless they say so. The slab is Ru64, with its lowest 32 atoms held, in a cell of 1.02 nm² by 22.5 Å, with a dipole correction. Its k-mesh is 2×2 shifted for structures and 3×3 shifted for energies, which are extrapolated from a Gaussian smearing of 0.2 eV. Each energy had a search for lower electronic states. rev-vdW-DF2's also tested for a magnet, and the other methods have spin only where it found one. Wavenumbers are with the slab held still, so by the reduced mass the stretch of a bond to one of its atoms is too low, by up to about half where that atom is much the lighter. Reactants and products are each at their lowest found, and apart, from runs that aren't among those timed here. Atoms count as bonded within 1.22 times the sum of their covalent radii plus 0.1 Å, and hollows of different stacking aren't told apart.", "search": "The learned potential PET-MAD began 18 scans and 40 guesses with the bonds half made, and refined the lowest, which it also tried at 24 other places. Another learned potential climbed from 32 copies of the lowest tops. DFT tried 3 of the lowest paths, and a lower one may exist. Moves between sites and conformers are taken to be faster than the step. One calculator jumped between all these structures, which is the likely cause of any warning on its trajectory's energy.", "known_errors": ["Against 15 barriers of small molecules on Ru, Rh, Ir and NiAl, derived from measurements (three are those of functionals that match molecular beams, one of them RPBE), the mean absolute error was 0.41 eV (46% of the mean size) in rev-vdW-DF2, 0.50 (55%) in r²SCAN+rVV10, 0.35 (39%) in optB88-vdW and 0.16 (18%) in RPBE. On average rev-vdW-DF2 put the 7 from the gas 0.56 eV (77%) too low, the 5 splittings on the surface 0.29 eV (31%) too low and the 3 recombinations 0.28 eV (22%) too high. In rev-vdW-DF2, 29 differences between them of over 0.2 eV (0.87 on average) were 58% off, and 86% had the right sign. So rev-vdW-DF2 missed our pass mark (0.2 eV and 25%, with differences under 50% off and 85% right in sign). RPBE met it. Trends between faces are barely tested. No measured case had a halogen, a precursor or a large ligand, or was on Mo or a silicide.", "A random 162 steps were searched again on PET-MAD alone, about three times as hard and from another seed. In rev-vdW-DF2 its top was over 0.1 eV lower (about 14% of a typical barrier) in 24, and that much higher in 11. Only 10 of the lower ones were converged saddles that lead to the products, and those were at most 0.5 eV lower.", "As a test of the program alone, VASP made r²SCAN+rVV10 single points on the same structures for 1099 steps of smaller fragments without spin. Its barriers differed from our DFT code's by a mean 0.004 eV (0.6% of their mean size), and by at most 0.03."], "outcome": "The top is a saddle that was converged on DFT's forces, with a negative curvature along its mode. DFT relaxations from its two sides gave the structures before and after it. Those could stop at 0.05 eV/Å, so either may be a shelf and no true minimum.", "top_above_the_reactants_eV": {"rev-vdW-DF2": 1.56, "r²SCAN+rVV10": 1.81, "optB88-vdW": 1.55, "RPBE": 1.45, "range": "0.36 eV, 23% of their mean size (0.26 eV without RPBE)"}, "reaction_energy_eV": {"rev-vdW-DF2": 0.44, "r²SCAN+rVV10": 0.51, "optB88-vdW": 0.52, "RPBE": 0.48, "range": "0.08 eV, 16% of their mean size (0.08 eV without RPBE)", "signs": "agree"}, "rates": {"about": "By transition-state theory, at kT/h over the highest in free energy of the top and the two sides, with no tunnelling, diffusion or count of equivalent paths. Where two fragments meet, a constant is per site, and is to be multiplied by both coverages. The adsorbate's atoms vibrate harmonically on a rigid slab, with imaginary modes and those under 50 cm⁻¹ raised to that, which understates the entropy of what is loosely bound.", "°C": [200, 300, 400], "forward": {"rev-vdW-DF2_zero_point_change_to_the_top_eV": -0.21, "rev-vdW-DF2_prefactor_over_the_top_at_300_°C_per_s": "2.2e+13", "log10_rate_constant_per_s": {"rev-vdW-DF2": [-1.2, 1.4, 3.3], "r²SCAN+rVV10": [-3.8, -0.7, 1.5], "optB88-vdW": [-1.0, 1.6, 3.4], "RPBE": [0.0, 2.4, 4.2], "range": [3.8, 3.1, 2.7], "range_without_RPBE": [2.8, 2.3, 1.9]}}, "backward": {"rev-vdW-DF2_zero_point_change_to_the_top_eV": -0.12, "rev-vdW-DF2_prefactor_over_the_top_at_300_°C_per_s": "7.9e+12", "log10_rate_constant_per_s": {"rev-vdW-DF2": [2.1, 4.0, 5.3], "r²SCAN+rVV10": [0.3, 2.5, 4.1], "optB88-vdW": [3.1, 4.9, 6.1], "RPBE": [3.8, 5.4, 6.5], "range": [3.5, 2.9, 2.4], "range_without_RPBE": [2.8, 2.4, 2.0]}}}, "in_rev-vdW-DF2": {"apart": {"CCHCHCHCHC*": "C to 3 Ru (×2); C to 1 Ru (×4)", "O*": "O to 3 Ru", "CCHCHCCHC*": "C to 3 Ru (×2); C to 1 Ru (×3); C to 2 Ru", "OH*": "O to 3 Ru"}, "along_the_path": {"before": {"eV_against_the_top_on_the_structures_mesh": -0.66, "parting_C4–H5_Å": 1.14, "forming_H5–O11_Å": 2.33, "bonded": "C to 3 Ru (×2); C to 1 Ru (×2); H to 1 Ru; O to 3 Ru"}, "top": {"eV_against_the_top_on_the_structures_mesh": 0.0, "parting_C4–H5_Å": 1.36, "forming_H5–O11_Å": 1.3, "bonded": "C to 3 Ru (×2); C to 1 Ru (×2); O to 2 Ru"}, "after": {"eV_against_the_top_on_the_structures_mesh": -0.78, "parting_C4–H5_Å": 3.31, "forming_H5–O11_Å": 0.97, "bonded": "C to 3 Ru (×2); C to 1 Ru (×2); O to 3 Ru"}}, "at_the_top": {"bonds_to_the_slab_Å": {"C1–Ru(s)": [1.99, 2.05, 2.06], "C2–Ru(s)": [2.3], "C4–Ru(s)": [2.16], "C10–Ru(s)": [2.02, 2.02, 2.04], "O11–Ru(s)": [2.05, 2.08]}, "own_bonds_Å": {"C1–C2": 1.43, "C2–C4": 1.46, "C4–H5": 1.36, "C4–C6": 1.43, "C6–C8": 1.38, "C8–C10": 1.43}, "bader_charge_e": -1.74, "bader_charges_e": {"C1": -0.51, "C2": -0.08, "C4": -0.27, "C6": -0.01, "C8": -0.01, "C10": -0.5, "O11": -0.89}, "work_function_eV": {"clean": 5.3, "with_it": 4.79}, "d_band_centre_of_the_bonded_atoms_when_clean_eV": -1.46, "largest_move_of_a_slab_atom_Å": 0.14, "wavenumbers_cm-1": "1443i 102 216 229 286 324 338 381 396 429 464 480 502 518 542 615 721 727 795 874 944 1037 1104 1120 1129 1180 1217 1293 1378 1414 3008 3041 3077", "structure_Å": "C1 0.00 0.00 1.24; C2 1.09 -0.06 2.17; H3 1.10 -0.80 2.97; C4 2.05 1.04 2.13; H5 1.28 2.15 1.98; C6 3.05 1.31 3.12; H7 2.95 0.95 4.16; C8 4.12 2.07 2.71; H9 4.90 2.44 3.38; C10 4.15 2.34 1.31; O11 0.34 2.96 1.57; Ru(s) -1.38 -0.86 0.10; Ru(s) 1.45 -0.84 0.04; Ru(s) 0.01 1.64 0.01; Ru(s) 2.70 1.51 0.13; Ru(s) 5.51 1.49 0.06; Ru(s) 4.10 3.94 0.08; Ru(s) 1.31 3.86 0.01"}}, "run_times": ["a search for a fragment's poses with the learned potential PET-MAD (74 atoms): 249 s on 16 vCPUs (AMD EPYC).", "a search for a step's saddles with the learned potential PET-MAD (75 atoms): 369 s on 16 vCPUs (AMD EPYC).", "rev-vdW-DF2 search for a saddle and its ends in our DFT code, with the learned potential PET-MAD choosing the steps, 2 runs (75 atoms): 308 to 393 s each on 16 vCPUs (AMD EPYC).", "rev-vdW-DF2 relaxation of a slab in our DFT code (64 atoms): 29 s on 16 vCPUs (AMD EPYC).", "rev-vdW-DF2 single point on a slab in our DFT code, with a search for lower electronic states, 3 runs (64 to 75 atoms): 16 to 310 s each on 16 vCPUs (AMD EPYC).", "r²SCAN+rVV10 single point on a slab in our DFT code, with a search for lower electronic states, 2 runs (64 to 75 atoms): 130 to 135 s each on 16 vCPUs (AMD EPYC).", "optB88-vdW single point on a slab in our DFT code, with a search for lower electronic states, 2 runs (64 to 75 atoms): 32 to 37 s each on 16 vCPUs (AMD EPYC).", "RPBE single point on a slab in our DFT code, with a search for lower electronic states, 2 runs (64 to 75 atoms): 24 to 30 s each on 16 vCPUs (AMD EPYC).", "searches for saddles and their ends with a learned potential, and not DFT (75 atoms): 13 s on one shared H100.", "rev-vdW-DF2 force constants of an adsorbate by finite differences in our DFT code, 2 runs (75 atoms): 331 to 493 s each on 16 vCPUs (AMD EPYC)."]}